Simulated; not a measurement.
{"formula": "TbNi3Ga2", "space_group": "P6/mmm", "property": "relaxed structure and formation energy", "method": {"name": "r²SCAN", "program": "our DFT code", "known_error": "On compounds of trivalent lanthanides with 4f in the core in our tests, it missed measured volumes by 1.5% and five formation enthalpies by 0.1 eV per atom on average. Its competing phases and elements may have used any of our builds. Put on one zero, their energies agreed within 0.13 meV per atom in nine of ten, but about one magnetic run in fifty ended in another state."}, "notes": ["A learned potential took the relaxation's first steps, and DFT finished it. No distortion of lower symmetry was looked for, except any that an order of spins or orbitals brings, so the crystal may be unstable against one.", "The hull is built from a list of measured and predicted phases of these elements, in the same method. Most of those were relaxed by a learned potential and then loosely by DFT, which in a few left the potential's cell as it was.", "The states at the Fermi level are averaged over about 0.1 eV.", "A label such as Tb1 counts that element's sites, in the structure's order.", "The relaxed crystal is itself among the listed phases, one from the Materials Project.", "Tb is calculated as trivalent, with its 4f electrons held in the core, so their moment and levels are left out. Its PAW file is pslibrary's, regenerated with an added f projector that was set by agreement with VASP.", "Holding 4f in the core leaves false steps in formation energy from one lanthanide to the next. The energy above the hull mostly cancels these steps. A frozen 4f shell overstates the lanthanides' contraction."], "values": {"formation_energy_eV_per_atom": -0.562, "energy_above_hull_meV_per_atom": 11, "band_gap_eV": 0.0, "states_at_fermi_level_per_eV_per_atom": 0.47, "unenhanced_sommerfeld_coefficient_mJ_per_K2_per_mol_of_atoms": 1.11, "density_g_per_cm3": 8.95, "volume_Å3_per_atom": 14.66, "magnetic_order_without_4f_moments": "none", "dimensions_of_bonding": 3, "is_polar": false, "nearest_neighbours_Å": {"Ni–Ga": 2.42, "Ni–Ni": 2.46, "Tb–Ni": 2.75, "Tb–Ga": 3.03}, "neighbours": {"Tb1": "6 Ni at 2.75 Å and 12 Ga at 3.41 Å", "Tb2": "6 Ga at 3.03 Å and 12 Ni (6 at 3.06 and 6 at 3.21 Å)", "Ni1": "4 Ni at 2.46 Å, 4 Ga at 2.54 Å and 4 Tb at 3.21 Å", "Ni2": "4 Ga at 2.42 Å, 4 Ni (2 at 2.46 and 2 at 2.75 Å) and 3 Tb (1 at 2.75 and 2 at 3.06 Å)", "Ga": "6 Ni (4 at 2.42 and 2 at 2.54 Å), 2 Ga at 2.80 Å and 4 Tb (2 at 3.03 and 2 at 3.41 Å) [1 more Ga at 3.26 Å]"}, "shortest_distances_of_other_pairs_Å": {"Tb–Tb": 3.89}, "lowest_mixture_of_other_formulas": [{"formula": "TbNi4Ga", "space_group": "Cmmm", "share_of_atoms": 0.421, "formation_energy_eV_per_atom": -0.482, "structure_is_by_analogy": true}, {"formula": "Tb2Ni9Ga8", "space_group": "R-3m", "share_of_atoms": 0.333, "formation_energy_eV_per_atom": -0.534, "structure_is_by_analogy": true}, {"formula": "TbNiGa2", "space_group": "Cmmm", "share_of_atoms": 0.246, "formation_energy_eV_per_atom": -0.714, "structure_is_by_analogy": true}], "energy_above_that_mixture_meV_per_atom": -6}, "structure": {"cell": {"a": 8.852, "c": 3.89}, "sites": [["Tb", "1a", 0, 0, 0], ["Tb", "2d", "1/3", "2/3", 0.5], ["Ni", "3f", 0.5, 0, 0], ["Ni", "6l", 0.1796, 0.3592, 0], ["Ga", "6k", 0.3159, 0, 0.5]], "relaxed_in": "r²SCAN", "before_relaxation": {"source": "a calculated one from the Materials Project", "space_group": "P6/mmm", "cell": {"a": 8.927, "c": 3.899}, "sites": [["Tb", "1a", 0, 0, 0], ["Tb", "2d", "1/3", "2/3", 0.5], ["Ni", "3f", 0.5, 0, 0], ["Ni", "6l", 0.1812, 0.3624, 0], ["Ga", "6k", 0.3152, 0, 0.5]]}}, "notes_on_the_results": {"notes": ["The formation energy is relative to hcp Tb (taken without spin, though weak 5d moments would lower that metal by about 20 meV per atom in r²SCAN with 4f frozen), ferromagnetic fcc Ni and α-Ga.", "The crystal lies 11 meV per atom above another structure of this formula, one from the Materials Project in space group P-62m. That structure has a formation energy of −0.574 eV per atom and 14.7 Å³ per atom, and is listed with 18 atoms in its primitive cell. On its own mesh of k-points, that structure's gap is zero in r²SCAN.", "No lower state came from starting with parallel spins."]}, "run_times": {"relaxation_and_ground_state": ["The learned potential PET-OMat, first guess at the structure, which DFT may not use (18 atoms): 10 s on 4 vCPUs (AMD EPYC).", "Our DFT code, r²SCAN single point, 4 runs (18 atoms): from 14 s (144 k-points, light settings) to 35 s (144 k-points, spin-polarised, light settings) on 4 vCPUs, summing to 1.8 min.", "Our DFT code, r²SCAN single point (18 atoms, 468 k-points): 13 s on 16 vCPUs (AMD EPYC).", "Our DFT code, r²SCAN relaxation (18 atoms, 250 k-points, 5 steps): 14 s on 16 vCPUs (AMD EPYC).", "Our DFT code, r²SCAN single point with band energies (18 atoms, 250 k-points, bands at 108 k-points): 20 s on 16 vCPUs (AMD EPYC).", "Together these used 21 vCPU-minutes."]}}